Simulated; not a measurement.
{"material": "amorphous SiO₂/largely crystalline HfO₂ with an oxide layer of 50% Al and 50% La", "family": "dipole layers between amorphous silica and largely crystalline hafnia", "design": {"dopant": "Al", "codopant": "La", "share": 50}, "added_cations_1e14_per_cm2": {"Al": 3.63, "La": 3.63}, "method": "Learned potentials made this structure. NEP89 quenched the two films, and PET-MAD relaxed them, and then, with every mass set to 25 u, melted the middle of the stack at 5000 K, held it at 3200 K for 4.5 ps, cooled it to 1400 K in 9 ps and then to 100 K, and relaxed it. r²SCAN at 500 eV (PAW, Γ point, dipole correction) then relaxed it for up to 12 steps, towards 0.12 eV/Å. Atoms tagged 0 stayed where the potentials put them, and those tagged 2 moved as one body. The undoped stacks' and crystalline oxides' values were calculated beforehand in the DFT code, with the same PAW files. A threshold shift is the vacuum step of a blank, which is the same stack with a layer of HfO₂, less this stack's.", "check_against_measurements": "This method missed its check: for six elements, differences between mean shifts were 0.32 V off, where 0.25 was allowed and predicting no change gives 0.44. That supports a large change's direction, and not its size. The other quantities are unchecked. Measured with Al alone, in other stacks: +40 mV for each 10¹⁴/cm² (Suarez-Segovia et al., IEEE Electron Device Letters), and +0.12 V for 0.56 nm of its oxide (Zheng et al., IEEE Transactions on Electron Devices, 2022).", "limits": "There is no silicon channel, gate metal or fixed charge, and the layer was put at the interface by hand. The potentials have no explicit long-range electrostatics. PET-MAD's energies favour large dipoles more than r²SCAN's do, so it probably exaggerates differences between layers. The slab's free faces can set its gap. The melt's height is fixed by an assumed volume for each oxide, which the added thickness mostly repeats.", "note": "This is one small glass. Its step scatters from glass to glass by 0.6 to 1.2 V, depending on the layer, so only the mean of many is a prediction. A state's shares are as the DFT code divides it among the atoms, and another division would give other shares.", "zero_of_the_shifts": "The blank only adds HfO₂ to HfO₂, which should shift nothing, yet its vacuum step lies 0.26 ± 0.05 V from that of the stack with no layer, for an unknown cause. So the zero of these shifts is unsure by about that much, and those from the blank were mostly more negative than the measured ones.", "threshold_shift_of_all_cells_V": {"mean": -0.405, "standard_error": 0.08, "cells": 128, "mean_from_the_stack_with_no_layer": -0.14}, "r2SCAN": {"vacuum_step_hafnia_less_silica_eV": -1.653, "slab_gap_eV": 4.046, "highest_filled_state_shares": {"Si": 0.01, "O": 0.92, "Hf": 0.02, "La": 0.04, "Al": 0.02}, "lowest_empty_state_shares": {"Si": 0.0, "O": 0.4, "Hf": 0.6, "La": 0.0, "Al": 0.0}, "threshold_shift_V": 0.802, "largest_force_left_eV_per_angstrom": 0.088, "dopants": {"Al": {"effective_coordination_number": 3.91, "oxygen_bond_angstrom": 1.76, "share_of_its_oxygens_on_Si": 0.07, "share_of_its_oxygens_on_Hf": 0.79}, "La": {"effective_coordination_number": 5.54, "oxygen_bond_angstrom": 2.416, "share_of_its_oxygens_on_Si": 0.29, "share_of_its_oxygens_on_Hf": 0.71}}, "Si_O_Si_bridges": 45, "oxygens_on_one_Si": 6, "O_O_bonds": 0}, "structure_from_the_learned_potentials": {"cell_angstrom": [10.5, 10.5, 29.0], "elements": "Si O Si O O O O O O Si O O O O Si Si O Si O Si O O O O Si O Si Si O O Si O O Si Si Si O O O Si O Si O O O Si Si Si Si O O O O O O O O O O O Si Si O O Si O O Si O O O O O O O Hf Hf O O Hf O O O Hf O O Hf O Hf O O Hf O Hf O O Hf Hf O O Hf O O Hf O O O O Hf Hf Hf O O O O O Hf O Hf O O O O O O O O Hf Hf O O O Hf Hf Hf O O O O O O Hf Hf O O O La O Al Al La Al O Al O O O O La O O O O La", "tags": "00010100001101010001111001111001111101100101001000011001000111011110001111212111112121212121211111221211212122221112212222211211122122121222122211111111111111111111", "positions_angstrom": [[9.522, 5.212, 6.378], [1.116, 10.161, 7.588], [8.882, 2.516, 6.371], [1.52, 9.918, 11.629], [2.77, 6.05, 5.545], [8.384, 3.797, 12.598], [8.828, 3.955, 5.594], [6.67, 3.954, 8.944], [2.35, 8.626, 5.663], [1.227, 9.735, 5.999], [9.957, 8.45, 12.238], [9.789, 5.88, 12.13], [7.623, 1.512, 6.104], [4.565, 8.334, 10.02], [9.323, 7.994, 6.318], [3.388, 4.434, 9.12], [2.025, 3.406, 5.283], [4.542, 7.228, 8.828], [2.175, 1.933, 7.334], [2.687, 0.438, 11.175], [8.446, 1.188, 10.393], [0.187, 1.347, 9.089], [2.376, 1.911, 11.672], [5.944, 7.46, 8.01], [6.15, 8.318, 6.63], [4.077, 10.329, 11.703], [8.963, 7.205, 11.781], [10.006, 8.033, 9.399], [2.773, 0.506, 9.547], [8.635, 5.38, 7.746], [1.447, 2.0, 5.876], [6.538, 9.893, 11.099], [6.107, 2.046, 10.861], [6.332, 7.627, 13.642], [9.552, 4.341, 11.647], [2.018, 3.497, 11.555], [1.71, 0.561, 5.156], [4.282, 3.131, 9.406], [5.157, 8.062, 12.546], [3.375, 7.465, 6.114], [9.518, 6.581, 5.535], [7.16, 0.9, 11.341], [7.717, 8.217, 6.21], [4.257, 5.773, 9.481], [3.365, 7.484, 7.739], [2.111, 4.739, 6.259], [1.044, 8.386, 11.722], [8.258, 4.146, 8.721], [6.875, 0.624, 7.27], [3.033, 4.495, 7.555], [9.944, 7.774, 7.824], [7.656, 0.999, 12.857], [0.434, 3.569, 11.92], [5.924, 9.937, 6.722], [8.842, 2.826, 7.969], [9.817, 9.575, 9.735], [4.935, 7.755, 5.658], [0.576, 4.932, 6.758], [10.242, 9.147, 5.629], [0.898, 7.68, 10.233], [9.274, 0.48, 9.214], [5.794, 2.654, 9.394], [5.98, 1.523, 8.262], [8.781, 7.264, 10.172], [5.105, 9.135, 11.326], [9.056, 4.307, 10.108], [7.669, 7.454, 12.659], [1.67, 0.915, 8.486], [10.326, 1.927, 5.999], [8.086, 10.448, 8.115], [2.09, 4.154, 10.04], [1.83, 7.589, 12.881], [8.323, 1.106, 20.137], [10.114, 6.886, 17.662], [1.405, 4.671, 23.84], [0.082, 1.664, 16.167], [8.411, 6.116, 22.31], [1.434, 5.528, 14.747], [4.755, 8.6, 19.78], [0.567, 8.721, 16.846], [4.258, 1.631, 16.211], [2.01, 7.752, 15.92], [6.654, 2.281, 21.834], [10.065, 2.683, 19.712], [1.399, 2.228, 23.777], [6.452, 6.108, 18.098], [3.154, 3.524, 23.416], [1.418, 6.313, 20.235], [6.655, 3.53, 23.42], [3.074, 3.447, 18.196], [4.908, 9.922, 23.836], [3.273, 2.138, 19.706], [10.152, 7.523, 21.819], [3.072, 7.436, 19.645], [8.197, 3.673, 19.61], [1.545, 0.055, 16.335], [8.552, 10.436, 18.386], [5.203, 10.061, 18.559], [6.658, 10.25, 22.023], [8.411, 9.928, 23.834], [6.636, 2.458, 19.664], [3.158, 4.994, 22.024], [6.721, 2.299, 15.072], [6.548, 7.337, 19.674], [10.155, 10.25, 22.013], [4.042, 4.561, 16.143], [3.153, 2.273, 21.828], [4.934, 3.534, 19.89], [4.909, 0.865, 22.314], [10.158, 8.777, 23.402], [1.406, 0.862, 22.302], [10.147, 2.277, 21.823], [7.051, 9.035, 18.68], [6.64, 1.027, 17.914], [8.43, 6.57, 20.077], [8.407, 2.235, 23.786], [4.909, 6.113, 22.313], [6.24, 3.458, 17.666], [3.16, 8.776, 23.406], [6.669, 7.529, 21.828], [3.162, 7.522, 21.824], [3.16, 10.246, 22.016], [4.902, 4.674, 23.844], [3.354, 6.258, 18.107], [1.62, 8.39, 18.682], [1.408, 7.48, 23.772], [5.059, 0.998, 20.186], [10.282, 7.392, 19.627], [8.359, 2.575, 14.111], [8.418, 7.485, 23.785], [6.658, 5.001, 22.031], [9.793, 1.611, 18.058], [8.406, 0.869, 22.308], [1.408, 6.108, 22.306], [4.808, 4.886, 18.322], [4.901, 2.231, 23.79], [1.629, 2.866, 15.996], [4.914, 7.481, 23.783], [8.408, 4.679, 23.841], [10.157, 4.995, 22.02], [4.892, 6.147, 20.177], [6.664, 8.778, 23.412], [10.154, 3.525, 23.412], [1.409, 9.922, 23.827], [3.069, 4.246, 12.476], [9.401, 10.103, 16.563], [8.451, 4.872, 17.561], [9.842, 1.227, 14.381], [1.099, 7.206, 14.461], [3.267, 3.046, 16.45], [1.496, 5.339, 16.999], [5.984, 2.082, 16.56], [6.712, 8.835, 14.609], [3.25, 0.166, 16.708], [1.357, 1.678, 20.149], [10.179, 8.034, 15.042], [5.909, 6.25, 14.289], [4.492, 9.481, 16.862], [8.729, 9.607, 14.162], [9.262, 3.307, 15.857], [3.339, 0.609, 18.436], [0.047, 4.21, 18.587], [9.797, 9.245, 19.231], [3.734, 5.659, 13.987]]}, "structure_after_r2SCAN": {"cell_angstrom": [10.5, 10.5, 29.0], "elements": "Si O Si O O O O O O Si O O O O Si Si O Si O Si O O O O Si O Si Si O O Si O O Si Si Si O O O Si O Si O O O Si Si Si Si O O O O O O O O O O O Si Si O O Si O O Si O O O O O O O Hf Hf O O Hf O O O Hf O O Hf O Hf O O Hf O Hf O O Hf Hf O O Hf O O Hf O O O O Hf Hf Hf O O O O O Hf O Hf O O O O O O O O Hf Hf O O O Hf Hf Hf O O O O O O Hf Hf O O O La O Al Al La Al O Al O O O O La O O O O La", "tags": "00010100001101010001111001111001111101100101001000011001000111011110001111212111112121212121211111221211212122221112212222211211122122121222122211111111111111111111", "positions_angstrom": [[9.522, 5.212, 6.378], [1.116, 10.161, 7.588], [8.882, 2.516, 6.371], [1.456, 9.905, 11.658], [2.77, 6.05, 5.545], [8.308, 3.767, 12.642], [8.828, 3.955, 5.594], [6.67, 3.954, 8.944], [2.35, 8.626, 5.663], [1.227, 9.735, 5.999], [9.817, 8.473, 12.261], [9.658, 5.887, 12.154], [7.623, 1.512, 6.104], [4.514, 8.366, 9.983], [9.323, 7.994, 6.318], [3.37, 4.44, 9.124], [2.025, 3.406, 5.283], [4.542, 7.228, 8.828], [2.175, 1.933, 7.334], [2.616, 0.433, 11.191], [8.417, 1.148, 10.424], [0.177, 1.338, 9.093], [2.28, 1.909, 11.671], [5.944, 7.46, 8.01], [6.15, 8.318, 6.63], [4.008, 10.335, 11.724], [8.848, 7.213, 11.776], [9.963, 8.022, 9.41], [2.746, 0.492, 9.567], [8.635, 5.38, 7.746], [1.447, 2.0, 5.876], [6.464, 9.887, 11.078], [6.068, 2.056, 10.841], [6.166, 7.518, 13.582], [9.458, 4.336, 11.685], [1.937, 3.5, 11.553], [1.71, 0.561, 5.156], [4.262, 3.135, 9.386], [5.03, 8.04, 12.496], [3.375, 7.465, 6.114], [9.518, 6.581, 5.535], [7.089, 0.893, 11.326], [7.717, 8.217, 6.21], [4.244, 5.778, 9.487], [3.365, 7.484, 7.739], [2.111, 4.739, 6.259], [0.918, 8.395, 11.786], [8.258, 4.146, 8.721], [6.875, 0.624, 7.27], [3.033, 4.495, 7.555], [9.944, 7.774, 7.824], [7.478, 1.002, 12.871], [0.359, 3.589, 11.915], [5.924, 9.937, 6.722], [8.842, 2.826, 7.969], [9.808, 9.568, 9.738], [4.935, 7.755, 5.658], [0.576, 4.932, 6.758], [10.242, 9.147, 5.629], [0.817, 7.654, 10.307], [9.261, 0.475, 9.229], [5.776, 2.666, 9.374], [5.98, 1.523, 8.262], [8.705, 7.284, 10.162], [5.025, 9.144, 11.308], [9.004, 4.302, 10.133], [7.531, 7.435, 12.63], [1.67, 0.915, 8.486], [10.326, 1.927, 5.999], [8.086, 10.448, 8.115], [2.068, 4.161, 10.044], [1.642, 7.619, 13.006], [7.947, 1.04, 20.221], [9.744, 6.811, 17.749], [1.022, 4.638, 23.932], [-0.256, 1.664, 16.271], [8.028, 6.084, 22.402], [1.159, 5.544, 14.798], [4.365, 8.55, 19.854], [0.179, 8.7, 16.954], [3.911, 1.605, 16.268], [1.657, 7.734, 16.077], [6.271, 2.248, 21.926], [9.686, 2.618, 19.8], [1.016, 2.195, 23.869], [6.084, 6.07, 18.192], [2.771, 3.491, 23.508], [1.037, 6.27, 20.331], [6.272, 3.498, 23.512], [2.724, 3.408, 18.265], [4.526, 9.889, 23.928], [2.897, 2.103, 19.781], [9.769, 7.49, 21.911], [2.692, 7.381, 19.737], [7.82, 3.61, 19.72], [1.168, 0.029, 16.449], [8.165, 10.39, 18.443], [4.822, 10.015, 18.645], [6.276, 10.218, 22.115], [8.028, 9.896, 23.926], [6.258, 2.404, 19.751], [2.776, 4.962, 22.116], [6.491, 2.143, 15.184], [6.167, 7.295, 19.767], [9.772, 10.217, 22.105], [3.714, 4.54, 16.224], [2.77, 2.241, 21.921], [4.568, 3.491, 19.979], [4.526, 0.832, 22.406], [9.775, 8.744, 23.494], [1.023, 0.829, 22.394], [9.764, 2.244, 21.915], [6.669, 8.994, 18.797], [6.264, 0.971, 17.996], [8.053, 6.531, 20.167], [8.024, 2.202, 23.878], [4.526, 6.08, 22.405], [5.88, 3.396, 17.742], [2.777, 8.743, 23.499], [6.286, 7.496, 21.92], [2.779, 7.489, 21.916], [2.777, 10.214, 22.108], [4.52, 4.641, 23.936], [2.98, 6.199, 18.211], [1.246, 8.346, 18.794], [1.025, 7.448, 23.864], [4.676, 0.95, 20.274], [9.909, 7.341, 19.711], [8.089, 2.566, 14.176], [8.035, 7.452, 23.877], [6.274, 4.968, 22.123], [9.398, 1.568, 18.135], [8.023, 0.836, 22.4], [1.024, 6.075, 22.398], [4.449, 4.843, 18.406], [4.518, 2.198, 23.882], [1.293, 2.845, 16.085], [4.53, 7.448, 23.875], [8.025, 4.646, 23.933], [9.774, 4.962, 22.112], [4.52, 6.1, 20.271], [6.28, 8.746, 23.504], [9.771, 3.492, 23.504], [1.026, 9.889, 23.919], [2.954, 4.249, 12.511], [9.011, 10.056, 16.628], [8.089, 4.819, 17.678], [9.542, 1.227, 14.482], [0.84, 7.226, 14.56], [2.936, 3.024, 16.518], [1.144, 5.302, 17.062], [5.643, 2.018, 16.628], [6.492, 8.668, 14.636], [2.886, 0.145, 16.776], [0.986, 1.631, 20.233], [9.892, 8.03, 15.098], [5.724, 6.106, 14.139], [4.113, 9.446, 16.947], [8.448, 9.584, 14.195], [8.949, 3.328, 15.93], [2.974, 0.594, 18.5], [-0.316, 4.139, 18.691], [9.435, 9.182, 19.226], [3.481, 5.681, 14.056]]}, "run_times": ["melt and quench of 2 cells with the learned potential PET-MAD, 64 runs (164 atoms): 2,289 to 4,539 s each on 4 vCPUs (AMD EPYC, Intel Xeon).", "r²SCAN relaxation, 128 runs (164 atoms): 127 to 995 s each on 16 vCPUs (AMD EPYC, Intel Xeon).", "HSE06 single point, 4 runs (164 atoms): 463 to 758 s each on 16 vCPUs (AMD EPYC)."]}